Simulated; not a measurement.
{"formula": "La2MgPd4Ge3", "space_group": "P-4m2", "property": "plasma frequency and Fermi velocity", "method": {"name": "r²SCAN", "program": "The DFT code and BoltzTraP2 26.3.1", "known_error": "In our tests on 28 metals, its plasma frequencies missed the measured ones by 13% in the median and were mostly too high, most of all in the magnets Fe and FeSn, at 1.7 and 2.6 times the measured."}, "notes": ["BoltzTraP2 interpolated the bands from 252 irreducible k-points. The sums over the Fermi surface are at 300 K, without spin–orbit coupling. The plasma frequency is Drude's, unscreened. All electrons are taken to have one mean free path λ, which isn't calculated. Correlations that make electrons heavier are left out."], "structure": {"cell": {"a": 4.349, "c": 10.439}, "sites": [["La", "2g", 0, 0.5, 0.2573], ["Mg", "1a", 0, 0, 0], ["Pd", "1c", 0.5, 0.5, 0.5], ["Pd", "1d", 0, 0, 0.5], ["Pd", "2g", 0, 0.5, 0.8654], ["Ge", "1b", 0.5, 0.5, 0], ["Ge", "2g", 0, 0.5, 0.6275]], "relaxed_in": "r²SCAN", "starting_structure": "a calculated one from the Alexandria database"}, "values": {"plasma_frequency_eV": 3.57, "rms_fermi_velocity_1e5_m_per_s": 4.74, "resistivity_times_mean_free_path_1e-16_ohm_m2": 19.3, "lowest_plasma_frequency_eV": 2.32, "highest_plasma_frequency_eV": 4.05, "resistivity_times_mean_free_path_along_best_axis_1e-16_ohm_m2": 15.1, "resistivity_times_mean_free_path_along_worst_axis_1e-16_ohm_m2": 42.9}, "ground_state": {"method": "r²SCAN", "program": "dft", "energy_above_hull_meV_per_atom": 33, "magnetic_order": "none"}, "notes_on_the_results": {"notes": ["The plasma frequency is 4.05 eV in the ab plane and 2.32 along c, with a root mean square of 3.57. On their own k-mesh, these sums have 0.43 states per eV and atom at the Fermi level.", "The resistivity times λ is 15.1 × 10⁻¹⁶ Ω m² in the ab plane and 42.9 along c, with a harmonic mean of 19.3."]}, "run_times": {"this_property": ["r²SCAN single point with band energies (10 atoms, 256 k-points, bands at 50 k-points): 31 s on 4 vCPUs (AMD EPYC).", "r²SCAN single point with band energies, 4 runs (10 atoms, 256 k-points): from 16 s (bands at 115 k-points) to 33 s (bands at 320 k-points) on 16 vCPUs (AMD EPYC), summing to 96 s.", "BoltzTraP2, band interpolation and Boltzmann transport, 3 runs (10 atoms, 8 bands): from 3 s (50 irreducible k-points) to 4 s (252 irreducible k-points) on 4 vCPUs (AMD EPYC), summing to 10 s.", "Together these used 28 vCPU-minutes."]}}